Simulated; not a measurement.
{"series": "The Σ33 (554)[1-10] symmetric tilt boundary in bcc crystals", "what_changes": "the crystal", "about": "These values are gathered from the members' own records, and the series may have further members that aren't given here. A pair of members is compared in the methods that have both. The methods disagree on it if two put it in opposite orders, each by more than any stated margin, and it's otherwise too close to tell if one is within that margin. Signs are counted likewise. A percentage is null where the mean size is within the margin. Agreement between methods doesn't show that they're right.", "quantities": [{"quantity": "the boundary's energy, in J/m²", "methods_and_checks": [{"for": ["Mo", "Nb", "Ta", "W"], "about": "DFT at 0 K in the DFT code, on the lowest form that a search with potentials found, but for any that was set aside. r²SCAN relaxed it, and PBEsol and RPBE are single points, scaled to their own bulk volumes. The parted faces keep the boundary's repeat, with no larger reconstruction, and may keep part of the boundary. This sort missed its lab check, of clean boundaries in metals. The median of three of our higher-energy boundaries stood for a polycrystal. The energies were measured hot, and ours are at 0 K. Works of separation are unchecked."}, {"for": ["V"], "about": "DFT at 0 K in the DFT code, on the lowest form that a search with potentials found, but for any that was set aside. The parted faces keep the boundary's repeat, with no larger reconstruction, and may keep part of the boundary. This sort missed its lab check, of clean boundaries in metals. The median of three of our higher-energy boundaries stood for a polycrystal. The energies were measured hot, and ours are at 0 K. Works of separation are unchecked."}], "members": [{"member": "Mo", "r²SCAN": 2.142, "PBEsol": 2.076, "RPBE": 1.904}, {"member": "Nb", "r²SCAN": 1.257, "PBEsol": 1.34, "RPBE": 1.202}, {"member": "Ta", "r²SCAN": 1.503, "PBEsol": 1.53, "RPBE": 1.394}, {"member": "V"}, {"member": "W", "r²SCAN": 2.772, "PBEsol": 2.648, "RPBE": 2.459}]}, {"quantity": "the work of separation, in J/m²", "methods_and_checks": [{"for": ["Mo", "Nb", "Ta", "W"], "about": "DFT at 0 K in the DFT code, on the lowest form that a search with potentials found, but for any that was set aside. r²SCAN relaxed it, and PBEsol and RPBE are single points, scaled to their own bulk volumes. The parted faces keep the boundary's repeat, with no larger reconstruction, and may keep part of the boundary. This sort missed its lab check, of clean boundaries in metals. The median of three of our higher-energy boundaries stood for a polycrystal. The energies were measured hot, and ours are at 0 K. Works of separation are unchecked."}, {"for": ["V"], "about": "DFT at 0 K in the DFT code, on the lowest form that a search with potentials found, but for any that was set aside. The parted faces keep the boundary's repeat, with no larger reconstruction, and may keep part of the boundary. This sort missed its lab check, of clean boundaries in metals. The median of three of our higher-energy boundaries stood for a polycrystal. The energies were measured hot, and ours are at 0 K. Works of separation are unchecked."}], "members": [{"member": "Mo", "r²SCAN": 4.37, "PBEsol": 4.69, "RPBE": 3.77}, {"member": "Nb", "r²SCAN": 3.77, "PBEsol": 3.95, "RPBE": 3.22}, {"member": "Ta", "r²SCAN": 4.36, "PBEsol": 4.42, "RPBE": 3.7}, {"member": "V"}, {"member": "W", "r²SCAN": 5.01, "PBEsol": 5.23, "RPBE": 4.36}]}, {"quantity": "the excess volume, in Å³/Å²", "methods_and_checks": [{"for": ["Mo", "Nb", "Ta", "W"], "about": "DFT at 0 K in the DFT code, on the lowest form that a search with potentials found, but for any that was set aside. r²SCAN relaxed it, and PBEsol and RPBE are single points, scaled to their own bulk volumes. The parted faces keep the boundary's repeat, with no larger reconstruction, and may keep part of the boundary. This sort missed its lab check, of clean boundaries in metals. The median of three of our higher-energy boundaries stood for a polycrystal. The energies were measured hot, and ours are at 0 K. Works of separation are unchecked."}, {"for": ["V"], "about": "DFT at 0 K in the DFT code, on the lowest form that a search with potentials found, but for any that was set aside. The parted faces keep the boundary's repeat, with no larger reconstruction, and may keep part of the boundary. This sort missed its lab check, of clean boundaries in metals. The median of three of our higher-energy boundaries stood for a polycrystal. The energies were measured hot, and ours are at 0 K. Works of separation are unchecked."}], "members": [{"member": "Mo", "r²SCAN": 0.27}, {"member": "Nb", "r²SCAN": 0.1}, {"member": "Ta", "r²SCAN": 0.12}, {"member": "V"}, {"member": "W", "r²SCAN": 0.32}]}]}